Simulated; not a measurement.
{"formula": "C13H22O4", "space_group": "P-1", "property": "electric field gradients and quadrupole couplings", "method": {"name": "r²SCAN+rVV10", "program": "dft", "known_error": "In our tests on 74 crystals, 83 quadrupole couplings of various elements lay typically 10% from the measured ones, and within 25% four times in five, though small ones can be far off."}, "notes": ["The gradients are for atoms at rest. Vzz is the tensor's principal value of largest size. A coupling is the size of eQVzz/h, for the isotope's tabulated quadrupole moment Q (Stone, IAEA, INDC(NDS)-0833, 2021). A site's number counts its element's sites in the structure's order.", "Our tests had no ²H. Where water or a CH₃, NH₃ or NH₄ group turns, a measured coupling is an average, and can be far smaller.", "The remaining notes are on the crystal's structure and ground state.", "In a crystal of molecules, the gap in r²SCAN+rVV10 was typically 35 to 45% narrower than by G₀W₀ in our tests."], "caution": "Some of these results are doubtful; see the notes after them.", "values": {"sites": {"C1": {"Vzz_1e21_V_per_m2": -0.35, "asymmetry": 0.62}, "C2": {"Vzz_1e21_V_per_m2": -0.42, "asymmetry": 0.62}, "C3": {"Vzz_1e21_V_per_m2": 3.63, "asymmetry": 0.27}, "C4": {"Vzz_1e21_V_per_m2": 0.64, "asymmetry": 0.51}, "C5": {"Vzz_1e21_V_per_m2": -3.55, "asymmetry": 0.93}, "C6": {"Vzz_1e21_V_per_m2": 3.71, "asymmetry": 0.49}, "C7": {"Vzz_1e21_V_per_m2": 4.12, "asymmetry": 0.13}, "C8": {"Vzz_1e21_V_per_m2": 3.91, "asymmetry": 0.96}, "C9": {"Vzz_1e21_V_per_m2": 0.68, "asymmetry": 0.35}, "C10": {"Vzz_1e21_V_per_m2": -0.28, "asymmetry": 0.39}, "C11": {"Vzz_1e21_V_per_m2": 0.58, "asymmetry": 0.39}, "C12": {"Vzz_1e21_V_per_m2": -0.44, "asymmetry": 0.42}, "C13": {"Vzz_1e21_V_per_m2": -0.47, "asymmetry": 0.84}, "H1": {"Vzz_1e21_V_per_m2": 3.35, "asymmetry": 0.14, "isotope": "2H", "quadrupole_coupling_size_MHz": 0.232, "highest_NQR_line_MHz": 0.182}, "H2": {"Vzz_1e21_V_per_m2": 2.76, "asymmetry": 0.02, "isotope": "2H", "quadrupole_coupling_size_MHz": 0.191, "highest_NQR_line_MHz": 0.144}, "H3": {"Vzz_1e21_V_per_m2": 2.66, "asymmetry": 0.02, "isotope": "2H", "quadrupole_coupling_size_MHz": 0.184, "highest_NQR_line_MHz": 0.139}, "H4": {"Vzz_1e21_V_per_m2": 2.71, "asymmetry": 0.02, "isotope": "2H", "quadrupole_coupling_size_MHz": 0.188, "highest_NQR_line_MHz": 0.141}, "H5": {"Vzz_1e21_V_per_m2": 2.72, "asymmetry": 0.03, "isotope": "2H", "quadrupole_coupling_size_MHz": 0.188, "highest_NQR_line_MHz": 0.142}, "H6": {"Vzz_1e21_V_per_m2": 2.73, "asymmetry": 0.01, "isotope": "2H", "quadrupole_coupling_size_MHz": 0.189, "highest_NQR_line_MHz": 0.142}, "H7": {"Vzz_1e21_V_per_m2": 2.74, "asymmetry": 0.03, "isotope": "2H", "quadrupole_coupling_size_MHz": 0.19, "highest_NQR_line_MHz": 0.143}, "H8": {"Vzz_1e21_V_per_m2": 2.83, "asymmetry": 0.03, "isotope": "2H", "quadrupole_coupling_size_MHz": 0.196, "highest_NQR_line_MHz": 0.148}, "H9": {"Vzz_1e21_V_per_m2": 2.7, "asymmetry": 0.01, "isotope": "2H", "quadrupole_coupling_size_MHz": 0.187, "highest_NQR_line_MHz": 0.141}, "H10": {"Vzz_1e21_V_per_m2": 2.75, "asymmetry": 0.07, "isotope": "2H", "quadrupole_coupling_size_MHz": 0.19, "highest_NQR_line_MHz": 0.146}, "H11": {"Vzz_1e21_V_per_m2": 2.82, "asymmetry": 0.03, "isotope": "2H", "quadrupole_coupling_size_MHz": 0.195, "highest_NQR_line_MHz": 0.148}, "H12": {"Vzz_1e21_V_per_m2": 2.59, "asymmetry": 0.07, "isotope": "2H", "quadrupole_coupling_size_MHz": 0.179, "highest_NQR_line_MHz": 0.137}, "H13": {"Vzz_1e21_V_per_m2": 2.83, "asymmetry": 0.02, "isotope": "2H", "quadrupole_coupling_size_MHz": 0.196, "highest_NQR_line_MHz": 0.148}, "H14": {"Vzz_1e21_V_per_m2": 2.77, "asymmetry": 0.02, "isotope": "2H", "quadrupole_coupling_size_MHz": 0.192, "highest_NQR_line_MHz": 0.145}, "H15": {"Vzz_1e21_V_per_m2": 2.61, "asymmetry": 0.04, "isotope": "2H", "quadrupole_coupling_size_MHz": 0.18, "highest_NQR_line_MHz": 0.137}, "H16": {"Vzz_1e21_V_per_m2": 2.67, "asymmetry": 0.06, "isotope": "2H", "quadrupole_coupling_size_MHz": 0.185, "highest_NQR_line_MHz": 0.141}, "H17": {"Vzz_1e21_V_per_m2": 2.77, "asymmetry": 0.04, "isotope": "2H", "quadrupole_coupling_size_MHz": 0.191, "highest_NQR_line_MHz": 0.145}, "H18": {"Vzz_1e21_V_per_m2": 2.72, "asymmetry": 0.01, "isotope": "2H", "quadrupole_coupling_size_MHz": 0.188, "highest_NQR_line_MHz": 0.142}, "H19": {"Vzz_1e21_V_per_m2": 2.78, "asymmetry": 0.02, "isotope": "2H", "quadrupole_coupling_size_MHz": 0.192, "highest_NQR_line_MHz": 0.145}, "H20": {"Vzz_1e21_V_per_m2": 2.79, "asymmetry": 0.03, "isotope": "2H", "quadrupole_coupling_size_MHz": 0.192, "highest_NQR_line_MHz": 0.146}, "H21": {"Vzz_1e21_V_per_m2": 2.71, "asymmetry": 0.01, "isotope": "2H", "quadrupole_coupling_size_MHz": 0.188, "highest_NQR_line_MHz": 0.141}, "H22": {"Vzz_1e21_V_per_m2": 2.74, "asymmetry": 0.02, "isotope": "2H", "quadrupole_coupling_size_MHz": 0.189, "highest_NQR_line_MHz": 0.143}, "O1": {"Vzz_1e21_V_per_m2": -17.6, "asymmetry": 0.88, "Vzz_axis": "at 88° to its shortest bond (to C)", "isotope": "17O", "quadrupole_coupling_size_MHz": 10.9, "highest_NQR_line_MHz": 2.94}, "O2": {"Vzz_1e21_V_per_m2": 15.6, "asymmetry": 0.9, "Vzz_axis": "at 46° to the line to its nearest atom, an H", "isotope": "17O", "quadrupole_coupling_size_MHz": 9.63, "highest_NQR_line_MHz": 2.59}, "O3": {"Vzz_1e21_V_per_m2": -18.9, "asymmetry": 0.9, "Vzz_axis": "at 90° to its shortest bond (to C)", "isotope": "17O", "quadrupole_coupling_size_MHz": 11.7, "highest_NQR_line_MHz": 3.14}, "O4": {"Vzz_1e21_V_per_m2": -18.8, "asymmetry": 0.97, "Vzz_axis": "at 89° to its shortest bond (to C)", "isotope": "17O", "quadrupole_coupling_size_MHz": 11.6, "highest_NQR_line_MHz": 3.09}}}, "structure": {"cell": {"a": 5.324, "b": 9.75, "c": 12.297, "alpha": 92.03, "beta": 94.9, "gamma": 103.15}, "sites": [["C", "2i", 0.0553, 0.1304, 0.2651], ["C", "2i", 0.0604, 0.9795, 0.2928], ["C", "2i", 0.1034, 0.7414, 0.2145], ["C", "2i", 0.103, 0.8942, 0.1919], ["C", "2i", 0.1222, 0.6499, 0.1122], ["C", "2i", 0.1374, 0.3442, 0.7364], ["C", "2i", 0.2053, 0.4865, 0.8017], ["C", "2i", 0.2184, 0.66, 0.3863], ["C", "2i", 0.2796, 0.5152, 0.3839], ["C", "2i", 0.3035, 0.2029, 0.2175], ["C", "2i", 0.3362, 0.7454, 0.4909], ["C", "2i", 0.354, 0.1179, 0.1188], ["C", "2i", 0.3549, 0.9667, 0.1458], ["H", "2i", 0.0159, 0.3762, 0.0393], ["H", "2i", 0.0272, 0.1905, 0.3382], ["H", "2i", 0.059, 0.1094, 0.8705], ["H", "2i", 0.1103, 0.8711, 0.7949], ["H", "2i", 0.1191, 0.0714, 0.6733], ["H", "2i", 0.2197, 0.9823, 0.3561], ["H", "2i", 0.198, 0.4566, 0.4516], ["H", "2i", 0.2019, 0.4567, 0.3069], ["H", "2i", 0.2032, 0.1174, 0.0522], ["H", "2i", 0.2393, 0.5758, 0.7498], ["H", "2i", 0.2668, 0.6871, 0.5607], ["H", "2i", 0.3007, 0.2941, 0.74], ["H", "2i", 0.2825, 0.8468, 0.4934], ["H", "2i", 0.293, 0.3089, 0.1947], ["H", "2i", 0.3224, 0.6535, 0.0952], ["H", "2i", 0.3754, 0.4945, 0.8604], ["H", "2i", 0.3835, 0.9071, 0.0727], ["H", "2i", 0.4667, 0.2148, 0.2807], ["H", "2i", 0.4891, 0.5268, 0.3935], ["H", "2i", 0.4532, 0.2379, 0.5038], ["H", "2i", 0.5167, 0.9658, 0.207], ["H", "2i", 0.4613, 0.8307, 0.911], ["O", "2i", 0.0173, 0.5084, 0.1407], ["O", "2i", 0.0255, 0.3139, 0.9761], ["O", "2i", 0.0544, 0.3504, 0.6241], ["O", "2i", 0.3118, 0.7358, 0.2944]], "relaxed_in": "r²SCAN+rVV10", "starting_structure": "a measured one from the Crystallography Open Database"}, "ground_state": {"method": "r²SCAN+rVV10", "program": "dft", "energy_above_hull_meV_per_atom": 135, "magnetic_order": "none"}, "notes_on_the_results": {"notes": ["By Löwdin's projections, O1's p orbital along the axis of Vzz holds 1.87 electrons, and the two across it 1.43 each on average; O3's p orbital along the axis of Vzz holds 1.89 electrons, and the two across it 1.43 each on average; O4's p orbital along the axis of Vzz holds 1.89 electrons, and the two across it 1.43 each on average. These counts move charge from anions to cations, so they compare only between sites with like neighbours, and to about 0.03 electron. In our tests such counts followed large changes of a gradient, but not always those of about 10%.", "Where the asymmetry is near 1, Vzz's sign and axis say little."]}, "run_times": {"this_property": ["r²SCAN+rVV10 single point with electric field gradients (78 atoms, 72 k-points): 26 s on 16 vCPUs (AMD EPYC).", "r²SCAN+rVV10 single point (78 atoms, 72 k-points): 40 s on 16 vCPUs (AMD EPYC).", "Together these used 18 vCPU-minutes."]}}